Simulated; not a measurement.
{"formula": "Ni5PdSe8", "space_group": "F-43m", "property": "relaxed structure and formation energy", "method": {"name": "r²SCAN", "program": "dft", "known_error": "On magnetic metals in our tests, it missed measured formation enthalpies by 0.08 eV per atom and volumes by 2% on average. Its competing phases and elements may have used any of our builds. Put on one zero, their energies agreed within 0.13 meV per atom in nine of ten, but about one magnetic run in fifty ended in another state."}, "notes": ["A learned potential took the relaxation's first steps, and DFT finished it. No distortion of lower symmetry was looked for, except any that an order of spins or orbitals brings, so the crystal may be unstable against one.", "The hull is built from a list of measured and predicted phases of these elements, in the same method. Most of those were relaxed by a learned potential and then loosely by DFT, which in a few left the potential's cell as it was.", "In our tests the cohesive energies of 22 transition metals missed by 0.4 eV per atom on average, and a compound carries its elements' errors in proportion.", "The states at the Fermi level are averaged over about 0.1 eV.", "A label such as Ni1 counts that element's sites, in the structure's order.", "The formation energy is relative to ferromagnetic fcc Ni, fcc Pd (ferromagnetic in r²SCAN, unlike the real metal; the moments lower that metal by about 10 meV per Pd atom) and trigonal Se.", "Our list of phases has no other structure of this formula, so none was compared.", "Without a U, r²SCAN can turn an insulating sulfide or selenide with moments into a metal, as r²SCAN did GaV₄S₈ in our tests, though most such metals had no gap in HSE06 either."], "caution": "Some of these results are doubtful; see the notes after them.", "values": {"formation_energy_eV_per_atom": -0.354, "energy_above_hull_meV_per_atom": 13, "cohesive_energy_eV_per_atom": 3.75, "band_gap_eV": 0.0, "states_at_fermi_level_per_eV_per_atom": 0.46, "unenhanced_sommerfeld_coefficient_mJ_per_K2_per_mol_of_atoms": 1.07, "density_g_per_cm3": 6.73, "volume_Å3_per_atom": 18.18, "magnetic_order": "ferrimagnetic", "kind_of_order_is_decided_in_this_method": true, "net_moment_μB_per_formula_unit": 0.93, "dimensions_of_bonding": 3, "is_polar": false, "nearest_neighbours_Å": {"Ni–Se": 2.33, "Pd–Se": 2.41}, "neighbours": {"Ni1": "4 Se at 2.33 Å [NiSe₄ tetrahedron]", "Ni2": "6 Se (3 at 2.39 and 3 at 2.43 Å) [NiSe₆ octahedron, angles 83 to 95°]", "Pd": "4 Se at 2.41 Å [PdSe₄ tetrahedron]", "Se1": "3 Ni at 2.39 Å and 1 Pd at 2.41 Å", "Se2": "4 Ni (1 at 2.33 and 3 at 2.43 Å)"}, "shortest_distances_of_other_pairs_Å": {"Ni–Ni": 3.55}, "lowest_mixture_of_other_formulas": [{"formula": "Ni3Se4", "space_group": "Fd-3m", "share_of_atoms": 0.833, "formation_energy_eV_per_atom": -0.368, "structure_is_from": "the Materials Project"}, {"formula": "PdSe", "space_group": "P4_2/m", "share_of_atoms": 0.095, "formation_energy_eV_per_atom": -0.389, "structure_is_from": "the Materials Project"}, {"formula": "PdSe2", "space_group": "Pbca", "share_of_atoms": 0.071, "formation_energy_eV_per_atom": -0.325, "structure_is_from": "the Materials Project"}], "energy_above_that_mixture_meV_per_atom": 13}, "structure": {"cell": {"a": 10.059}, "sites": [["Ni", "4a", 0, 0, 0], ["Ni", "16e", 0.6253, 0.6253, 0.6253], ["Pd", "4c", 0.25, 0.25, 0.25], ["Se", "16e", 0.3886, 0.3886, 0.3886], ["Se", "16e", 0.8665, 0.8665, 0.8665]], "relaxed_in": "r²SCAN", "before_relaxation": {"source": "a calculated one from the Alexandria database", "space_group": "F-43m", "cell": {"a": 10.124}, "sites": [["Ni", "4a", 0, 0, 0], ["Ni", "16e", 0.6255, 0.6255, 0.6255], ["Pd", "4c", 0.25, 0.25, 0.25], ["Se", "16e", 0.3892, 0.3892, 0.3892], ["Se", "16e", 0.866, 0.866, 0.866]]}}, "notes_on_the_results": {"notes": ["Through its 4 Se, Ni1 shares corners with 12 Ni (Ni–Se–Ni 123°). Through its 6 Se, Ni2 shares edges with 6 Ni, and corners with 3 Ni (Ni–Se–Ni 123°) and 3 Pd. Through its 4 Se, Pd shares corners with 12 Ni.", "The relaxed crystal is itself among the listed phases, one from Alexandria.", "DFT often gives a metal weak moments that the real one lacks, so this one's may not be real."]}, "run_times": {"relaxation_and_ground_state": ["The learned potential PET-OMat, first guess at the structure, which DFT may not use (14 atoms): 9 s on 4 vCPUs (AMD EPYC).", "r²SCAN single point (14 atoms, 4×4×4 k-mesh, spin-polarised): 59 s on 4 vCPUs (AMD EPYC).", "r²SCAN single point, 4 runs (28 atoms, 64 k-points, spin-polarised, light settings): 1.9 to 3.9 min each on 16 vCPUs (AMD EPYC), summing to 11 min.", "r²SCAN relaxation, 3 runs (spin-polarised): from 25 s (14 atoms, 6×6×6 k-mesh, 5 steps) to 76 s (28 atoms, 108 k-points, 4 steps) on 16 vCPUs (AMD EPYC), summing to 2.8 min.", "r²SCAN single point, 8 runs (14 atoms): from 12 s (5×5×5 k-mesh, light settings) to 94 s (5×5×5 k-mesh, spin-polarised, light settings) on 4 vCPUs (AMD EPYC), summing to 4.6 min.", "r²SCAN single point, 3 runs (spin-polarised): from 18 s (14 atoms, 8×8×8 k-mesh) to 62 s (28 atoms, 256 k-points) on 16 vCPUs (AMD EPYC), summing to 1.9 min.", "r²SCAN single point with band energies (14 atoms, 8×8×8 k-mesh, bands at 47 k-points, spin-polarised): 33 s on 16 vCPUs (AMD EPYC).", "Together these used 4.8 vCPU-hours."]}}